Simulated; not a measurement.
{"formula": "Y8As3PTe3", "space_group": "R-3m", "property": "plasma frequency and Fermi velocity", "method": {"name": "r²SCAN+rVV10", "program": "The DFT code and BoltzTraP2 26.3.1", "known_error": "In our tests on 28 metals, its plasma frequencies missed the measured ones by 13% in the median and were mostly too high, most of all in the magnets Fe and FeSn, at 1.7 and 2.6 times the measured."}, "notes": ["BoltzTraP2 interpolated the bands from 146 irreducible k-points. The sums over the Fermi surface are at 300 K, without spin–orbit coupling. The plasma frequency is Drude's, unscreened. All electrons are taken to have one mean free path λ, which isn't calculated. Correlations that make electrons heavier are left out."], "structure": {"cell": {"a": 8.269, "c": 20.895}, "sites": [["Y", "6c", 0, 0, 0.239], ["Y", "18h", 0.1651, 0.8349, 0.5733], ["As", "9d", 0.5, 0, 0.5], ["P", "3b", 0, 0, 0.5], ["Te", "9e", 0.5, 0, 0]], "relaxed_in": "r²SCAN+rVV10", "starting_structure": "a calculated one from the Alexandria database"}, "values": {"plasma_frequency_eV": 2.64, "rms_fermi_velocity_1e5_m_per_s": 3.93, "resistivity_times_mean_free_path_1e-16_ohm_m2": 31.6, "lowest_plasma_frequency_eV": 2.03, "highest_plasma_frequency_eV": 2.89, "resistivity_times_mean_free_path_along_best_axis_1e-16_ohm_m2": 26.6, "resistivity_times_mean_free_path_along_worst_axis_1e-16_ohm_m2": 50.7}, "ground_state": {"method": "r²SCAN+rVV10", "program": "dft", "energy_above_hull_meV_per_atom": 66, "magnetic_order": "none"}, "notes_on_the_results": {"notes": ["The plasma frequency is 2.89 eV in the ab plane and 2.03 along c, with a root mean square of 2.64. On their own k-mesh, these sums have 0.47 states per eV and atom at the Fermi level.", "The resistivity times λ is 26.6 × 10⁻¹⁶ Ω m² in the ab plane and 50.7 along c, with a harmonic mean of 31.6."]}, "run_times": {"this_property": ["r²SCAN+rVV10 single point with band energies, 5 runs (15 atoms, 5×5×5 k-mesh): from 9 s (bands at 32 k-points) to 53 s (bands at 320 k-points) on 16 vCPUs, summing to 2.0 min.", "BoltzTraP2, band interpolation and Boltzmann transport, 3 runs (15 atoms, 5 bands): from 2 s (146 irreducible k-points) to 4 s (65 irreducible k-points) on 4 vCPUs (Intel Xeon), summing to 9 s.", "Together these used 33 vCPU-minutes."]}}